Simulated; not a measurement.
{"material": "amorphous B₅₅N₂₃H₂₂ at 2.413 g/cm³", "nominal_atomic_percent": {"B": 55.0, "H": 22.0, "N": 23.0}, "how_its_cells_were_made": "Learned potentials (NEPs) cooled 6 melts of about 118 atoms (starting temperature 3400 to 3900 K) at 7.4 to 130 K/ps, at the stated density. Of several coolings of each, the amorphous one of lowest energy was annealed by the learned potential PET-MAD. The amorphous ones were 6 from NEP89. VASP, in r²SCAN+rVV10 without spin, then relaxed each glass's atoms at 0 K. Springs hindered gas molecules from forming while it was hot. The density is an input. So fast a quench leaves far more dangling bonds than a real film has, and the composition may really crystallise or unmix.", "cell": "Number 6 of 6. One cell's values scatter about the glass's.", "atoms_in_the_cell": {"B": 65, "H": 26, "N": 27}, "structure": {"method": "A learned potential's quench, last relaxed in r²SCAN+rVV10 by our DFT code.", "cubic_cell_side_angstrom": 9.133, "positions_angstrom": {"B": [[5.65, 7.81, 3.55], [1.75, 8.54, 6.34], [4.13, 7.91, 6.25], [0.67, 3.33, 1.94], [3.16, 4.71, 3.18], [4.1, 1.22, 3.99], [1.71, 6.9, 2.18], [4.44, 8.65, 1.14], [4.43, 7.4, 2.44], [8.41, 9.1, 6.19], [5.42, 2.94, 6.79], [3.23, 1.87, 2.59], [1.34, 0.44, 1.11], [6.04, 7.91, 1.83], [3.25, 6.17, 2.33], [0.19, 7.55, 2.13], [7.74, 2.33, 6.07], [0.47, 4.26, 6.79], [1.84, 3.92, 0.85], [5.61, 1.52, 2.91], [1.15, 1.78, 6.29], [2.45, 3.35, 2.37], [0.55, 6.72, 3.52], [2.34, 6.09, 6.79], [6.89, 5.38, 2.15], [4.03, 8.5, 3.88], [4.5, 6.86, 8.34], [8.69, 2.69, 4.6], [3.24, 4.65, 1.46], [2.08, 5.91, 3.83], [6.9, 1.63, 0.48], [4.85, 5.41, 6.42], [0.37, 5.33, 4.43], [5.12, 3.26, 0.33], [2.95, 3.63, 6.81], [6.6, 7.18, 5.93], [0.59, 6.64, 0.7], [8.58, 0.33, 8.61], [5.68, 8.17, 7.99], [5.99, 0.54, 1.46], [5.95, 0.57, 5.91], [4.4, 1.28, 1.43], [7.14, 3.24, 4.24], [9.11, 6.75, 6.16], [8.47, 5.63, 3.11], [7.23, 4.8, 6.2], [6.68, 6.54, 0.89], [5.24, 5.32, 4.8], [1.66, 4.11, 3.86], [0.27, 4.77, 0.55], [6.62, 9.09, 2.99], [6.85, 5.66, 3.81], [5.5, 0.35, 4.24], [7.67, 3.12, 8.34], [6.18, 6.45, 8.29], [6.87, 3.6, 1.91], [2.83, 0.56, 1.69], [8.39, 4.34, 1.97], [3.58, 1.23, 6.51], [2.7, 0.45, 3.38], [8.28, 6.1, 1.36], [2.06, 5.71, 0.8], [5.23, 5.77, 0.33], [9.06, 3.95, 3.47], [2.96, 8.16, 2.36]], "H": [[4.18, 3.63, 4.59], [1.98, 3.25, 9.01], [5.06, 3.89, 3.29], [1.72, 0.5, 4.03], [9.01, 1.66, 4.11], [4.71, 1.54, 8.42], [3.34, 2.3, 9.04], [3.9, 4.47, 8.72], [1.47, 1.12, 8.31], [2.52, 6.14, 8.94], [3.77, 7.73, 4.84], [3.85, 1.94, 4.88], [2.02, 3.41, 4.74], [4.4, 6.53, 0.73], [0.44, 0.31, 2.98], [8.4, 8.79, 7.66], [1.35, 8.63, 8.48], [8.16, 5.1, 8.17], [3.54, 8.77, 8.3], [8.12, 8.72, 0.27], [2.7, 6.35, 4.75], [8.48, 0.35, 1.76], [0.52, 7.16, 8.78], [0.35, 2.22, 1.68], [6.5, 8.86, 8.46], [7.71, 0.09, 3.4]], "N": [[4.41, 4.38, 3.93], [4.29, 8.3, 8.81], [2.51, 2.22, 6.7], [7.39, 0.94, 6.11], [4.32, 2.06, 0.1], [1.96, 4.67, 6.89], [6.08, 6.72, 4.47], [6.68, 4.54, 4.8], [0.13, 2.82, 6.12], [0.75, 0.4, 6.13], [3.14, 8.97, 6.5], [0.26, 9.12, 2.03], [8.83, 5.27, 5.96], [7.97, 1.69, 8.75], [5.58, 8.26, 6.45], [3.83, 6.52, 6.94], [6.52, 3.13, 0.47], [0.98, 0.39, 8.83], [6.43, 2.76, 3.03], [1.36, 7.13, 6.55], [8.76, 4.28, 8.33], [6.37, 5.89, 6.85], [6.94, 3.35, 6.91], [5.01, 1.58, 6.66], [4.41, 4.49, 0.48], [8.05, 7.66, 5.98], [4.4, 3.97, 6.86]]}}, "density": {"method": "It's an input.", "g_per_cm3": 2.41}, "pressure": {"method": "The static pressure at that density, in r²SCAN+rVV10 by our DFT code.", "known_error": "It was within 1.5 GPa of VASP's in 19 films. It depends on the quench, and isn't a prediction of a deposited film's stress.", "gpa": 6.8}, "thermal_conductivity": {"method": "Calculated by the harmonic theory of Allen and Feldman, in r²SCAN+rVV10 without spin, by our plane-wave PAW DFT code. That relaxed the cell's atoms again at its volume, to 0.003 eV/Å, and found its force constants by perturbation theory, at 500 eV and the k-point (¼, ¼, ¼). They were interpolated to 4×4×4 wavevectors. The long-ranged forces of the Born charges are left out in this cell, where the filled and empty levels at that k-point, which may be a defect's, lie within 0.5 eV, and the levels there are smeared by 0.05 eV. A mode's diffusivity sums its couplings to the others by the heat flux, and we gave that sum's delta function a Gaussian's standard deviation of 2.3 meV, which is four spacings of the lower half of the modes. The modes have Bose–Einstein statistics, and the structure is frozen at every temperature. Anharmonicity, the long free paths of sound waves, any electrons' heat and a film's interfaces are left out.", "known_error": "It failed its check, and can read far too low. For 17 films of silicon nitride, silicon and carbon at room temperature, it gave a median 0.7 of the measured value, and 0.4 to 1.0 for eight in ten. It told them apart no better than one constant does. Hydrogenated silicon came out at a third of the measured value, and a bulk diamond-like carbon at under a tenth. Three carbon films read 0.8 to 1.5 at room temperature, and 0.4 to 0.9 at 100 K.", "cautions": ["Some of these results are doubtful; see the notes after them."], "at_300_k_w_per_m_k": 1.76, "along_x_y_and_z_at_300_k_w_per_m_k": [1.98, 2.16, 1.14], "by_temperature_w_per_m_k": {"100 K": 0.456, "150 K": 0.827, "200 K": 1.19, "250 K": 1.5, "300 K": 1.76, "400 K": 2.14, "500 K": 2.38, "600 K": 2.54}, "notes_on_the_results": {"cautions": ["In this cell, halving or doubling the Gaussian changes the value at 300 K by 10%.", "In this cell, halving or doubling the Gaussian changes the value at 100 K by 27%."]}}, "run_times": ["r²SCAN+rVV10 relaxation, perturbation theory and Allen–Feldman sums in our DFT code (118 atoms): 329 s on 16 vCPUs (AMD EPYC)."]}